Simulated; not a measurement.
{"material": "amorphous Ge₄₈Te₅₂", "nominal_atomic_percent": {"Ge": 48.0, "Te": 52.0}, "how_its_cells_were_made": "A learned potential (a NEP) cooled 6 melts of about 100 atoms (starting temperature 1200 K) at 0.7 to 2.1 K/ps, under 0.3 GPa, and another, PET-MAD, annealed them. VASP, in r²SCAN+rVV10 without spin, then relaxed each glass's atoms and volume at 0 K. The melts were cooled under a load, which was chosen to bring six trial glasses near their measured densities. So fast a quench leaves more disorder than a real glass has, and the composition may really crystallise or unmix.", "cell": "Number 5 of 6. One cell's values scatter about the glass's.", "atoms_in_the_cell": {"Ge": 48, "Te": 52}, "structure": {"method": "A learned potential's quench, last relaxed in r²SCAN+rVV10 by our DFT code.", "cubic_cell_side_angstrom": 14.527, "positions_angstrom": {"Ge": [[10.21, 13.12, 5.87], [3.24, 4.71, 14.38], [6.0, 6.49, 1.89], [3.24, 5.67, 8.49], [14.43, 8.91, 4.84], [6.76, 14.05, 9.71], [8.46, 1.93, 12.44], [10.73, 8.45, 13.56], [6.11, 2.41, 12.32], [10.95, 13.44, 2.01], [5.05, 0.37, 11.39], [2.06, 9.3, 13.61], [6.86, 2.33, 3.06], [11.99, 2.32, 5.19], [13.52, 12.21, 8.53], [9.52, 6.18, 6.67], [3.44, 12.17, 10.17], [5.14, 3.04, 14.48], [0.47, 3.36, 8.28], [11.78, 4.14, 9.74], [10.72, 7.22, 3.28], [2.18, 13.87, 13.81], [3.5, 8.48, 10.22], [9.24, 0.79, 2.51], [4.34, 10.44, 3.26], [11.92, 6.83, 6.26], [0.2, 13.26, 6.57], [8.48, 5.19, 10.52], [14.29, 9.84, 9.29], [12.41, 1.94, 14.43], [0.73, 4.37, 13.66], [3.57, 7.28, 4.85], [0.75, 6.22, 2.57], [14.01, 0.68, 5.05], [5.8, 12.16, 6.55], [0.17, 12.0, 2.59], [10.94, 9.87, 3.71], [3.55, 1.9, 5.96], [7.51, 8.33, 2.9], [7.22, 12.65, 2.88], [1.35, 1.18, 9.27], [8.16, 11.38, 12.28], [4.54, 5.45, 3.58], [11.17, 14.25, 12.59], [1.45, 12.67, 11.67], [11.96, 8.29, 9.88], [9.5, 7.49, 10.04], [11.88, 10.67, 14.09]], "Te": [[9.56, 1.08, 5.52], [13.16, 6.25, 8.48], [1.72, 6.76, 6.6], [4.49, 7.02, 14.36], [8.56, 8.37, 7.72], [2.64, 1.49, 11.56], [11.17, 2.64, 2.22], [9.02, 0.83, 10.13], [2.26, 11.46, 0.83], [5.97, 4.69, 11.11], [4.87, 13.25, 13.41], [1.96, 6.4, 10.73], [5.7, 3.8, 5.15], [14.18, 3.5, 11.44], [7.24, 4.26, 1.06], [5.67, 8.83, 5.16], [3.96, 3.12, 8.37], [6.28, 0.18, 7.25], [4.75, 13.01, 4.15], [0.99, 0.08, 3.02], [9.16, 4.05, 8.17], [4.24, 10.25, 12.1], [9.98, 4.04, 12.4], [1.29, 11.31, 5.08], [10.85, 11.62, 11.75], [2.54, 4.17, 2.44], [8.75, 5.55, 4.27], [5.3, 7.29, 8.73], [12.21, 12.56, 4.24], [12.14, 9.43, 6.33], [14.02, 14.05, 10.44], [8.23, 11.43, 5.22], [12.56, 2.1, 8.1], [0.42, 2.34, 0.73], [0.05, 10.43, 11.96], [6.31, 10.46, 1.45], [12.9, 13.75, 0.19], [8.33, 8.6, 12.2], [8.87, 14.51, 14.13], [7.18, 11.49, 9.72], [4.73, 1.25, 1.79], [12.97, 5.61, 4.08], [2.24, 8.43, 2.91], [14.22, 6.56, 0.19], [10.86, 12.4, 8.3], [2.41, 10.26, 8.54], [2.52, 13.94, 7.65], [9.78, 6.79, 0.86], [12.25, 6.85, 12.11], [13.24, 9.23, 2.38], [9.79, 11.19, 1.22], [1.0, 2.9, 5.61]]}}, "density": {"method": "The volume that VASP's r²SCAN+rVV10 gave after the learned potential's quench.", "known_error": "It was about 4% under the measured density in 32 chalcogenide glasses and films.", "g_per_cm3": 5.48}, "thermal_conductivity": {"method": "Calculated by the harmonic theory of Allen and Feldman, in r²SCAN+rVV10 without spin, by our plane-wave PAW DFT code. That relaxed the cell's atoms again at its volume, to 0.003 eV/Å, and found its force constants by perturbation theory, at 300 eV and Γ. They were interpolated to 4×4×4 wavevectors. The long-ranged forces of the Born charges are left out in this cell, where the filled and empty levels at that k-point, which may be a defect's, lie within 0.5 eV, and the levels there are smeared by 0.05 eV. A mode's diffusivity sums its couplings to the others by the heat flux, and we gave that sum's delta function a Gaussian's standard deviation of 0.32 meV, which is four spacings of the lower half of the modes. The modes have Bose–Einstein statistics, and the structure is frozen at every temperature. Anharmonicity, the long free paths of sound waves, any electrons' heat and a film's interfaces are left out.", "known_error": "It usually reads low, and it failed its check on changes. For about 35 chalcogenide glasses and films at room temperature, it gave a median of about 0.75 of the measured value, and 0.6 to 1.15 for eight in ten. Most bulk selenides read about 0.7, as did Ge₂Sb₂Te₅, the best-measured film, while one laboratory's films and two Te-rich glasses mostly read high. It followed the changes among bulk Ge–Ga–Se glasses, but among like tellurides it did worse than assuming none. Other temperatures are unchecked, and many such glasses soften or crystallise below 600 K.", "at_300_k_w_per_m_k": 0.156, "along_x_y_and_z_at_300_k_w_per_m_k": [0.145, 0.156, 0.167], "by_temperature_w_per_m_k": {"100 K": 0.145, "150 K": 0.152, "200 K": 0.154, "250 K": 0.155, "300 K": 0.156, "400 K": 0.157, "500 K": 0.157, "600 K": 0.157}}, "notes_on_the_results": {"remarks": ["3 of the 6 melts showed Bragg peaks at first, and ended amorphous only when cooled again, faster."]}, "run_times": ["r²SCAN+rVV10 relaxation, perturbation theory and Allen–Feldman sums in our DFT code (100 atoms): 764 s on 16 vCPUs (AMD EPYC)."]}